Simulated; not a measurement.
{"formula": "Zn3GeTe2F6", "space_group": "C2", "property": "band gap", "method": {"name": "HSE06, without phonons or spin–orbit coupling, but for the values that name the coupling", "program": "dft", "known_error": "In our tests on 150 semiconductors to which it gave 1 to 4 eV, HSE06 missed the measured gap by 0.3 eV on average, and was up to about 1 eV too narrow in ionic ones."}, "notes": ["The change that spin–orbit coupling makes to the gap is from HSE06 made self-consistent with it.", "In our tests on 16 gaps under 4 eV, HSE06 with the coupling was 0.2 eV narrower than measured on average, and it can be 1 eV narrower in an ionic crystal."], "structure": {"cell": {"a": 12.852, "b": 7.032, "c": 4.533, "beta": 94.61}, "sites": [["Zn", "2a", 0, 0, 0], ["Zn", "4c", 0.2107, 0.3165, 0.7408], ["Ge", "2b", 0, 0.6191, 0.5], ["Te", "4c", 0.1774, 0.1258, 0.2256], ["F", "4c", 0.0609, 0.8078, 0.7347], ["F", "4c", 0.0611, 0.4366, 0.7352], ["F", "4c", 0.1108, 0.6253, 0.2918]], "relaxed_in": "r²SCAN", "starting_structure": "a calculated one from the Alexandria database"}, "values": {"band_gap_eV": 2.98, "gap_type": "direct", "valence_top_at": "Γ", "conduction_bottom_at": "Γ", "least_direct_gap_eV": 2.98, "band_gap_with_spin_orbit_eV": 2.81, "least_direct_gap_with_spin_orbit_eV": 2.81}, "ground_state": {"method": "r²SCAN", "program": "dft", "energy_above_hull_meV_per_atom": 44, "band_gap_eV": 2.43, "band_gap_with_spin_orbit_eV": 2.28, "magnetic_order": "none"}, "run_times": {"this_property": ["HSE06 single point with band energies, 2 runs (12 atoms, bands at 1 k-point): 14 s (30 k-points) and 17 s (48 k-points) on 16 vCPUs (AMD EPYC).", "HSE06+SOC single point with band energies (12 atoms, 30 k-points, bands at 1 k-point): 1.9 min on 16 vCPUs (AMD EPYC).", "Together these used 39 vCPU-minutes."]}}